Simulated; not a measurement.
{"formula": "Sr5Ge2N6", "space_group": "C2/c", "property": "point defect", "of": {"defect": "N on Ge's site"}, "method": {"name": "DD-RSH-CAM supercell at one k-point, with the atoms held where r²SCAN left them after a search in PBEsol, and corrected for its size", "program": "VASP 6.6.1, with our DFT code for the band gap and the permittivities, and pydefect 0.10.1 for the correction", "known_error": "This sort of defect wasn't checked systematically, but donors' levels deeper than 0.1 eV were 0.4 eV from measured ones on average, and anion vacancies' 0.2 eV."}, "notes": ["Charges from +1 to −3 were calculated, in a supercell of 78 atoms whose images lie 10.4 Å apart. There, at one mean-value k-point, away from Γ, VASP relaxed 21 defect structures with PBEsol, and then, with r²SCAN, the best at each charge that the defect held. A relaxation stops, often at its first step in the second functional, once it is predicted to gain under 4 meV more in the first or 8 meV in the second, and that gain is counted. One that runs out of steps may have up to 50 meV left. The size correction (after Kumagai and Oba) uses a static permittivity of 17 to 37 by axis.", "Only the nearest neighbours are listed, so longer bonds may be left out.", "The remaining notes are on the crystal's structure and ground state.", "The gap in r²SCAN is typically 20 to 30% too narrow, by our tests."], "caution": "Some of these results are doubtful; see the notes after them.", "structure": {"cell": {"a": 10.381, "b": 6.556, "c": 13.561, "beta": 100.17}, "sites": [["Sr", "4e", 0, 0.1215, 0.25], ["Sr", "8f", 0.0581, 0.2344, 0.9968], ["Sr", "8f", 0.1553, 0.4122, 0.7155], ["Ge", "8f", 0.223, 0.3746, 0.4239], ["N", "8f", 0.0564, 0.4613, 0.373], ["N", "8f", 0.1484, 0.0435, 0.6483], ["N", "8f", 0.2169, 0.0744, 0.4364]], "relaxed_in": "r²SCAN", "starting_structure": "a calculated one from the Materials Project"}, "values": {"host_band_gap_eV": 3.03, "stable_charges": null, "transition_levels": [{"charges": "+1/-1", "above_valence_band_eV": null, "below_conduction_band_eV": null}]}, "ground_state": {"method": "r²SCAN", "program": "our DFT code", "energy_above_hull_meV_per_atom": 0, "magnetic_order": "none"}, "notes_on_the_results": {"notes": ["VASP then ran DD-RSH-CAM on six of the defect's structures and on the perfect cell, with the atoms held. Those are the states that were stable in r²SCAN or might become so, and the hybrid hasn't tested any other charge. The valence-band top is the perfect cell's highest level, moved by r²SCAN's step from its k-point to the true top, and the gap of 3.0 eV is DD-RSH-CAM's by our DFT code. DD-RSH-CAM's share of exact exchange falls from 100% at short range to 19% at long range, which is the inverse of the crystal's electronic permittivity, and is half way between at 0.4 Å.", "The study in r²SCAN has these doubts. At a charge of 0 the electron is loosely trapped. In our tests such ones came out up to 1.1 eV deeper than in HSE06, so that charge's energy and levels aren't settled. That charge may be the lowest in mid-gap, so the energy there isn't settled. A separate search, for the crystal's doping limits, found this defect lower, with a formation energy at the valence-band top of 1.04 eV at a charge of +2 and 9.78 eV at −3. So which charges are stable isn't settled, nor is any level or energy that this undercuts. The hybrid ran only on its structures, so a level beside a charge of +2 and −3 isn't settled here either.", "As the Fermi level rises through the gap, the defect's charge seems to go from +1 to −1. (+1/−1) isn't settled: at a charge of 0, the study in r²SCAN, with self-interaction taken out, traps its electron, and the hybrid binds it less than that study does, and by under 0.6 eV if at all, on a structure from that study. Whatever that state's energy, the charges +1 and −1 cross 2.33 eV above the valence-band top and 0.70 eV below the conduction-band bottom, so the donor level is at least that deep. The charge of −1 may not be stable at all, since the state at a charge of 0 may lie lower.", "Counting from the valence-band top, the study from r²SCAN's energies, in HSE06's gap of 2.5 eV, has (+1/0) at 1.72 eV; (0/−1) at 1.89 eV. That puts (+1/0) 0.78 eV and (0/−1) 0.62 eV below HSE06's conduction-band bottom. That study's energy at a charge of 0 isn't plain r²SCAN's, whose self-interaction tends to spread a carrier. The trapped electron's energy is taken from its orbital, as calculated in the same structure without that carrier. Not all of that study's levels are settled.", "At a charge of +1, it has 3 N at 1.36 Å, where Ge had 4 N at 1.84 to 1.98 Å (of which 1 N is now 3.11 Å away), and lies 0.5 Å off the site. At a charge of −1, it has 2 N at 1.32 to 1.34 Å, where Ge had 4 N at 1.84 to 1.98 Å (of which 2 N are now 2.95 to 3.23 Å away), and lies 1.0 Å off the site.", "At a charge of −1, DD-RSH-CAM leaves a force of 1.5 eV/Å, net of any in the perfect cell, on an atom, so that state might gain up to some tenths of an eV by relaxing. With self-interaction taken out, the study in r²SCAN traps an electron 0.78 eV from the conduction-band bottom, at a charge of 0. Methods can differ by half an eV or more on such a carrier, even on one structure.", "These further numbers aren't settled. A state at a charge of 0 isn't counted, since a carrier is bound less than in r²SCAN with its self-interaction taken out. If it is counted, then by DD-RSH-CAM's own states, at +1, 0, −1, −2 and −3, the metastable (+1/0) lies 0.44 eV below the conduction-band bottom."]}, "run_times": {"this_property": ["Our DFT code, r²SCAN DFPT permittivity and Born charges with their ground state (26 atoms, 32 k-points, further k-points of its own for the field's response): 73 s on 16 vCPUs (AMD EPYC).", "Our DFT code, RPA@r²SCAN dielectric matrix at one q-point with its ground state (26 atoms, 3 k-points, 1,895 empty bands, 150 eV screening cutoff): 81 s on 16 vCPUs (AMD EPYC).", "Our DFT code, DD-RSH-CAM single point (26 atoms, 30 k-points): 3.9 min on 16 vCPUs (AMD EPYC).", "Our DFT code, DD-RSH-CAM's screened stand-in single point with band energies (26 atoms, 30 k-points, bands at 3 k-points): 6.5 min on 16 vCPUs (AMD EPYC).", "Our DFT code, r²SCAN single point (26 atoms, 24 k-points): 23 s on 4 vCPUs (AMD EPYC).", "Our DFT code, HSE06 single point with band energies (26 atoms, 30 k-points, bands at 3 k-points): 4.0 min on 16 vCPUs (AMD EPYC).", "Our DFT code, r²SCAN single point with band energies (26 atoms, 50 k-points, bands at 4 k-points): 26 s on 16 vCPUs (Intel Xeon).", "Our DFT code, r²SCAN DFPT Γ-point phonons, permittivity and Born charges with their ground state (26 atoms, 32 k-points, further k-points of its own for the field's response): 2.4 min on 16 vCPUs (AMD EPYC).", "Our DFT code, r²SCAN DFPT Γ-point phonons with their ground state (26 atoms, 147 k-points): 4.1 min on 16 vCPUs (AMD EPYC).", "pydefect, finite-size charge corrections, 33 runs: 2 to 5 s each on 4 vCPUs, summing to 92 s.", "Its runs, timed or not, include those on the perfect crystal, and the semilocal search for the defect's structures."]}}